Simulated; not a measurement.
{"formula": "Y2Mg3Ni2", "space_group": "C2/m", "property": "electric field gradients and quadrupole couplings", "method": {"name": "r²SCAN", "program": "our DFT code", "known_error": "In our tests on 74 crystals, 83 quadrupole couplings of various elements lay typically 10% from the measured ones, and within 25% four times in five, though small ones can be far off."}, "notes": ["The gradients are for atoms at rest. Vzz is the tensor's principal value of largest size. A coupling is the size of eQVzz/h, for the isotope's tabulated quadrupole moment Q (Stone, IAEA, INDC(NDS)-0833, 2021). A site's number counts its element's sites in the structure's order.", "The gradient at Ni is less sure than the known error says. In our repeats of gradients over 0.3 × 10²¹ V/m² that passed our other checks, our DFT code's and VASP's sizes differed by over a quarter at 17 of 48 sites of Ni and 12 of 44 of Ir, against 4% of all others."], "caution": "Some of these results are doubtful; see the notes after them.", "structure": {"cell": {"a": 10.213, "b": 3.882, "c": 7.429, "beta": 97.22}, "sites": [["Y", "4i", 0.376, 0, 0.6347], ["Mg", "2a", 0, 0, 0], ["Mg", "4i", 0.3155, 0, 0.1466], ["Ni", "4i", 0.0809, 0, 0.6372]], "relaxed_in": "r²SCAN", "starting_structure": "a calculated one from the Alexandria database"}, "values": {"sites": {"Y": {"Vzz_1e21_V_per_m2": 2.34, "asymmetry": 0.89}, "Mg1": {"Vzz_1e21_V_per_m2": -1.2, "asymmetry": 0.4, "Vzz_axis": "at 25° to its shortest bond (to Ni)", "isotope": "25Mg", "quadrupole_coupling_size_MHz": 5.8, "highest_NQR_line_MHz": 1.69}, "Mg2": {"Vzz_1e21_V_per_m2": 0.47, "asymmetry": 0.15, "Vzz_axis": "at 88° to its shortest bond (to Ni)", "isotope": "25Mg", "quadrupole_coupling_size_MHz": 2.26, "highest_NQR_line_MHz": 0.674}, "Ni": {"Vzz_1e21_V_per_m2": -3.91, "asymmetry": 0.4, "isotope": "61Ni", "quadrupole_coupling_size_MHz": 15.3, "highest_NQR_line_MHz": 7.85}}}, "ground_state": {"method": "r²SCAN", "program": "our DFT code", "energy_above_hull_meV_per_atom": 19, "magnetic_order": "none"}, "notes_on_the_results": {"notes": ["At Y and Ni, a coarser mesh of k-points may change the gradient by up to a quarter, or by 0.04 × 10²¹ V/m² where it is small.", "Where the asymmetry is near 1, Vzz's sign and axis say little.", "The remaining notes are on the crystal's structure and ground state.", "Another structure of this formula, one built by analogy with a form of Tb₂Mg₃Ni₂, in space group Cmmm, lies 19 meV per atom below the crystal."]}, "run_times": {"this_property": ["Our DFT code, r²SCAN single point with electric field gradients, 2 runs (7 atoms): 17 s (1,470 k-points) and 27 s (2,880 k-points) on 16 vCPUs (AMD EPYC)."]}}